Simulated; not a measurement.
{"step": "Ru(dmbd)* + O* → Ru(CH3C(CH2)C(CH2)CH2)* + OH*", "abbreviations": {"dmbd": "2,3-dimethylbutadiene, C6H10"}, "face": "Ru(10-15)", "about": "Part of a network of reactions for the thermal atomic layer deposition of Ru on itself. The slab was cut from the crystal at rev-vdW-DF2's lattice (a = 2.711, c = 4.276 Å), and is 7.2 Å thick, with its lowest 50% of atoms held. It has narrow (0001) terraces, between steps of both close-packed sorts. In rev-vdW-DF2's tests of this slab with Cl, CO and an adatom, a finer k-mesh than the energies' moved an energy of adsorption by up to 0.01 eV (0.6%), a wider cell (where the site was the same) by 0.01 eV (0.6%), and more held layers by 0.13 eV (7.0%), where the percentages are of those energies' mean size.", "method": "Plane-wave PAW DFT in our DFT code. rev-vdW-DF2 made the structures and vibrations, from starts that learned potentials proposed, and r²SCAN+rVV10, optB88-vdW and RPBE are single points on those structures. optB88-vdW is close kin to rev-vdW-DF2, so their agreement shows little, and RPBE has no dispersion, so it binds large fragments too weakly. A star marks what is adsorbed. Each fragment is alone in its cell on a clean face, where a film that grows is crowded and rough. Energies are electronic, with no zero-point energy unless they say so. The slab is Ru80, with its lowest 40 atoms held, in a cell of 1.35 nm² by 25 Å, with a dipole correction. Its k-mesh is 2×2 shifted for structures and 3×3 for energies, which are extrapolated from a Gaussian smearing of 0.2 eV. Each energy had a search for lower electronic states. rev-vdW-DF2's also tested for a magnet, and the other methods have spin only where it found one. Wavenumbers are with the slab held still, so by the reduced mass the stretch of a bond to one of its atoms is too low, by up to about half where that atom is much the lighter. Reactants and products are each at their lowest found, and apart, from runs that aren't among those timed here. Atoms count as bonded within 1.22 times the sum of their covalent radii plus 0.1 Å, and hollows of different stacking aren't told apart.", "search": "The learned potential PET-MAD began 18 scans and 40 guesses with the bonds half made, and refined the lowest, which it also tried at 24 other places. Another learned potential climbed from 32 copies of the lowest tops. DFT tried 3 of the lowest paths, and a lower one may exist. Moves between sites and conformers are taken to be faster than the step. One calculator jumped between all these structures, which is the likely cause of any warning on its trajectory's energy.", "known_errors": ["Against 15 barriers of small molecules on Ru, Rh, Ir and NiAl, derived from measurements (three are those of functionals that match molecular beams, one of them RPBE), the mean absolute error was 0.41 eV (46% of the mean size) in rev-vdW-DF2, 0.50 (55%) in r²SCAN+rVV10, 0.35 (39%) in optB88-vdW and 0.16 (18%) in RPBE. On average rev-vdW-DF2 put the 7 from the gas 0.56 eV (77%) too low, the 5 splittings on the surface 0.29 eV (31%) too low and the 3 recombinations 0.28 eV (22%) too high. In rev-vdW-DF2, 29 differences between them of over 0.2 eV (0.87 on average) were 58% off, and 86% had the right sign. So rev-vdW-DF2 missed our pass mark (0.2 eV and 25%, with differences under 50% off and 85% right in sign). RPBE met it. Trends between faces are barely tested. No measured case had a halogen, a precursor or a large ligand, or was on Mo or a silicide.", "In all 26 whole reactions that were checked against tabulated enthalpies (of metal halides, carbonyls and RuO₄), all four methods put the way from the gaseous precursor to the film too far uphill, by a mean 1.6 to 1.9 eV a molecule (47% to 57% of the mean size). Their spread doesn't show this error, and how it's shared among the steps is unknown.", "A random 162 steps were searched again on PET-MAD alone, about three times as hard and from another seed. In rev-vdW-DF2 its top was over 0.1 eV lower (about 14% of a typical barrier) in 24, and that much higher in 11. Only 10 of the lower ones were converged saddles that lead to the products, and those were at most 0.5 eV lower.", "As a test of the program alone, VASP made r²SCAN+rVV10 single points on the same structures for 1099 steps of smaller fragments without spin. Its barriers differed from our DFT code's by a mean 0.004 eV (0.6% of their mean size), and by at most 0.03."], "outcome": "The top is a saddle that was converged on DFT's forces, with a negative curvature along its mode. DFT relaxations from its two sides gave the structures before and after it. Those could stop at 0.05 eV/Å, so either may be a shelf and no true minimum.", "top_above_the_reactants_eV": {"rev-vdW-DF2": 1.42, "r²SCAN+rVV10": 1.52, "optB88-vdW": 1.52, "RPBE": 1.62, "range": "0.20 eV, 13% of their mean size (0.10 eV without RPBE)"}, "reaction_energy_eV": {"rev-vdW-DF2": -0.2, "r²SCAN+rVV10": -0.22, "optB88-vdW": -0.19, "RPBE": -0.17, "range": "0.05 eV, 26% of their mean size (0.03 eV without RPBE)", "signs": "agree"}, "rates": {"about": "By transition-state theory, at kT/h over the highest in free energy of the top and the two sides, with no tunnelling, diffusion or count of equivalent paths. Where two fragments meet, a constant is per site, and is to be multiplied by both coverages. The adsorbate's atoms vibrate harmonically on a rigid slab, with imaginary modes and those under 50 cm⁻¹ raised to that, which understates the entropy of what is loosely bound.", "°C": [200, 300, 400], "forward": {"rev-vdW-DF2_zero_point_change_to_the_top_eV": -0.16, "rev-vdW-DF2_prefactor_over_the_top_at_300_°C_per_s": "2.4e+12", "log10_rate_constant_per_s": {"rev-vdW-DF2": [-1.1, 1.3, 3.0], "r²SCAN+rVV10": [-2.2, 0.4, 2.2], "optB88-vdW": [-2.2, 0.4, 2.2], "RPBE": [-3.2, -0.5, 1.5], "range": [2.1, 1.8, 1.5], "range_without_RPBE": [1.1, 0.9, 0.8]}}, "backward": {"rev-vdW-DF2_zero_point_change_to_the_top_eV": -0.17, "rev-vdW-DF2_prefactor_over_the_top_at_300_°C_per_s": "3.5e+12", "log10_rate_constant_per_s": {"rev-vdW-DF2": [-3.0, -0.2, 1.7], "r²SCAN+rVV10": [-4.2, -1.3, 0.8], "optB88-vdW": [-3.9, -1.0, 1.1], "RPBE": [-4.7, -1.7, 0.5], "range": [1.7, 1.5, 1.2], "range_without_RPBE": [1.2, 1.1, 0.9]}}}, "in_rev-vdW-DF2": {"apart": {"Ru(dmbd)*": "Ru to 5 Ru; C to 1 Ru; C to 2 Ru", "O*": "O to 2 Ru", "Ru(CH3C(CH2)C(CH2)CH2)*": "Ru to 5 Ru; C to 1 Ru (×2); C to 2 Ru", "OH*": "O to 2 Ru"}, "along_the_path": {"before": {"eV_against_the_top_on_the_structures_mesh": -0.64, "parting_C14–H16_Å": 1.13, "forming_H16–O18_Å": 2.34, "bonded": "Ru to 5 Ru; C to 2 Ru; C to 1 Ru (×2); O to 3 Ru"}, "top": {"eV_against_the_top_on_the_structures_mesh": 0.0, "parting_C14–H16_Å": 1.5, "forming_H16–O18_Å": 1.29, "bonded": "Ru to 5 Ru; C to 2 Ru; C to 1 Ru (×2); O to 3 Ru"}, "after": {"eV_against_the_top_on_the_structures_mesh": -0.34, "parting_C14–H16_Å": 2.26, "forming_H16–O18_Å": 0.98, "bonded": "Ru to 5 Ru; C to 2 Ru; C to 1 Ru (×2); O to 3 Ru"}}, "at_the_top": {"bonds_to_the_slab_Å": {"Ru1–Ru(s)": [2.49, 2.58, 2.58, 2.6, 2.68], "C2–Ru(s)": [2.27, 2.34], "C5–Ru(s)": [2.16], "C11–Ru(s)": [2.49], "O18–Ru(s)": [2.1, 2.12, 2.14]}, "own_bonds_Å": {"C2–C5": 1.45, "C5–C6": 1.52, "Ru1–C10": 2.13, "C5–C10": 1.49, "Ru1–C11": 2.21, "C10–C11": 1.45, "Ru1–C14": 2.28, "C10–C14": 1.48}, "bader_charge_e": -0.95, "bader_charges_e": {"Ru1": 0.23, "C2": -0.25, "C5": -0.08, "C6": 0.03, "C10": -0.08, "C11": -0.21, "C14": -0.22, "O18": -0.96}, "work_function_eV": {"clean": 4.87, "with_it": 4.26}, "d_band_centre_of_the_bonded_atoms_when_clean_eV": -1.43, "largest_move_of_a_slab_atom_Å": 0.13, "wavenumbers_cm-1": "1425i 87 105 121 126 164 180 195 211 262 275 316 328 357 368 393 413 434 505 520 602 620 656 676 685 823 868 910 923 948 972 976 1009 1114 1153 1213 1242 1274 1327 1355 1369 1385 1413 1426 1432 2806 2815 2903 2979 2985 3015 3024 3050 3054", "structure_Å": "Ru1 0.00 0.00 0.58; C2 2.05 -2.74 1.72; H3 1.03 -3.14 1.80; H4 2.83 -3.42 2.11; C5 2.26 -1.35 2.10; C6 3.56 -0.98 2.78; H7 3.85 0.07 2.60; H8 4.38 -1.61 2.40; H9 3.47 -1.12 3.87; C10 1.07 -0.49 2.35; C11 1.19 0.94 2.19; H12 0.49 1.61 2.70; H13 2.21 1.37 2.12; C14 -0.29 -1.00 2.61; H15 -0.89 -0.38 3.27; H16 -1.32 -1.30 1.56; H17 -0.33 -2.06 2.89; O18 -2.33 -1.79 0.92; Ru(s) -0.19 1.33 -1.52; Ru(s) 0.12 -1.51 -1.51; Ru(s) -2.25 -0.36 -0.63; Ru(s) 2.02 1.50 -0.10; Ru(s) 2.29 -1.25 -0.07; Ru(s) 2.70 -3.91 -0.11; Ru(s) -1.97 -3.06 -0.71; Ru(s) -4.24 -1.93 -0.02"}}, "run_times": ["a search for a fragment's poses with the learned potential PET-MAD (97 atoms): 993 s on 16 vCPUs (AMD EPYC).", "a search for a step's saddles with the learned potential PET-MAD (98 atoms): 1,958 s on 16 vCPUs (Intel Xeon).", "rev-vdW-DF2 search for a saddle and its ends in our DFT code, with the learned potential PET-MAD choosing the steps (98 atoms): 797 s on 16 vCPUs (AMD EPYC).", "rev-vdW-DF2 relaxation of a slab in our DFT code (80 atoms): 45 s on 16 vCPUs (AMD EPYC).", "rev-vdW-DF2 single point on a slab in our DFT code, with a search for lower electronic states, 3 runs (80 to 98 atoms): 31 to 504 s each on 16 vCPUs (AMD EPYC).", "r²SCAN+rVV10 single point on a slab in our DFT code, with a search for lower electronic states, 2 runs (80 to 98 atoms): 170 to 353 s each on 16 vCPUs (AMD EPYC, Intel Xeon).", "optB88-vdW single point on a slab in our DFT code, with a search for lower electronic states, 2 runs (80 to 98 atoms): 45 to 163 s each on 16 vCPUs (AMD EPYC, Intel Xeon).", "RPBE single point on a slab in our DFT code, with a search for lower electronic states, 2 runs (80 to 98 atoms): 39 to 106 s each on 16 vCPUs (AMD EPYC, Intel Xeon).", "searches for saddles and their ends with a learned potential, and not DFT (98 atoms): 23 s on one shared H100.", "rev-vdW-DF2 force constants of an adsorbate by finite differences in our DFT code, 3 runs (98 atoms): 1,008 to 1,188 s each on 16 vCPUs (AMD EPYC, Intel Xeon)."]}